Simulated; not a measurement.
{"formula": "C4H8N2O2", "space_group": "Pbca", "property": "spin–orbit splittings at the band edges", "method": {"name": "r²SCAN with spin–orbit coupling", "program": "dft", "known_error": "In our tests on 11 semiconductors with no atom heavier than tellurium, r²SCAN's split-off energies were typically 5% under the measured ones (in Carrier and Wei, arXiv:cond-mat/0403409), while its gaps are usually too narrow, and its spin splittings have had only one test against measurement (Sakano et al., arXiv:1205.3005)."}, "notes": ["The bands, and so the gap, were made self-consistent with spin–orbit coupling, with no atom moved.", "The crystal has an inversion, which with time reversal keeps every level twofold, so no band's spins are split.", "The remaining notes are on the crystal's structure and ground state.", "In a crystal of molecules, the gap in r²SCAN+rVV10 was typically 35 to 45% narrower than by G₀W₀ in our tests."], "structure": {"cell": {"a": 6.482, "b": 9.266, "c": 8.658}, "sites": [["C", "8c", 0.0074, 0.1931, 0.2385], ["C", "8c", 0.101, 0.018, 0.0417], ["H", "8c", 0.0245, 0.7072, 0.1375], ["H", "8c", 0.0482, 0.5228, 0.7786], ["H", "8c", 0.1799, 0.1063, 0.9826], ["H", "8c", 0.203, 0.5758, 0.5421], ["O", "8c", 0.0039, 0.7054, 0.8548], ["N", "8c", 0.0622, 0.0595, 0.2003]], "relaxed_in": "r²SCAN+rVV10", "starting_structure": "a measured one from the Crystallography Open Database"}, "values": {"r²SCAN_gap_without_the_coupling_eV": 4.95, "r²SCAN_gap_with_the_coupling_eV": 4.95, "valence_top_at": "Γ", "conduction_bottom_at": "Γ", "valence_spin_splitting_meV": 0, "valence_spin_splitting_coefficient_α_eV_Å": 0, "conduction_spin_splitting_meV": 0, "conduction_spin_splitting_coefficient_α_eV_Å": 0}, "ground_state": {"method": "r²SCAN+rVV10", "program": "dft", "energy_above_hull_meV_per_atom": 139, "magnetic_order": "none"}, "notes_on_the_results": {"notes": ["Without the coupling, neither edge is a threefold level that lies clear of the other bands, so no split-off energy is given.", "The remaining notes are on the crystal's structure and ground state.", "Another structure of this formula, a measured one (COD 2011375) in space group Pnma, made of separate C₄H₈O₂N₂ molecules whose atoms are bonded differently, lies 57 meV per atom below the crystal."]}, "run_times": {"this_property": ["r²SCAN single point, 2 runs (64 atoms): 7 s (24 k-points) and 10 s (72 k-points) on 16 vCPUs (AMD EPYC).", "r²SCAN single point with band energies, 2 runs (64 atoms, 24 k-points): 6 s (bands at 4 k-points) and 15 s (bands at 57 k-points) on 16 vCPUs (AMD EPYC).", "r²SCAN+SOC single point with band energies (64 atoms, 24 k-points, with a search for the band edges over many further k-points): 19 s on 16 vCPUs (AMD EPYC).", "Together these used 15 vCPU-minutes."]}}